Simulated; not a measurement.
{"formula": "C26H32N2NiO2S4", "space_group": "P-1", "property": "effective masses", "method": {"name": "r²SCAN+rVV10 without spin–orbit coupling or phonons, as the bare bands' conductivity masses, averaged over each edge's carriers at 300 K", "program": "The DFT code and BoltzTraP2 26.3.1"}, "notes": ["A carrier's mass is the harmonic mean over directions.", "The distance to the next band is the least at one k-point, among the states within 0.1 eV of the edge.", "A density-of-states mass gives the effective density of states at 300 K, and can lie under the conductivity mass where a band isn't parabolic.", "Values are capped at 50 mₑ. A heavier mass is only rough, and the interpolation's noise can make it far too light.", "Coordinates of k are in the reciprocal axes of the conventional cell."], "caution": "Some of these results are doubtful; see the notes after them.", "values": {"electron_mass_mₑ": 12, "electron_masses_by_direction_mₑ": {"at 3° from a": 4.3, "at 8° from the normal to the ac plane": "over 50", "normal to the ab plane": "over 50"}, "electron_density_of_states_mass_mₑ": 12, "effective_density_of_conduction_states_at_300_K_per_cm3": 1e+21, "conduction_bottom_at": "near k = (0.3, 0.25, 0.2)", "distance_to_the_next_conduction_band_eV": 0.16, "hole_mass_mₑ": "over 50", "hole_masses_by_direction_mₑ": {"at 8° from [110]": 32, "at 3° from [1−10]": "over 50", "normal to the ab plane": "over 50"}, "hole_density_of_states_mass_mₑ": 15, "effective_density_of_valence_states_at_300_K_per_cm3": 1.5e+21, "valence_top_at": "near k = (0.31, 0.27, −0.29)", "distance_to_the_next_valence_band_eV": 0.13}, "structure": {"cell": {"a": 6.296, "b": 7.533, "c": 14.443, "alpha": 94.76, "beta": 97.59, "gamma": 108.23}, "sites": [["N", "2i", 0.3157, 0.2022, 0.7633], ["H", "2i", -0.0144, 0.7358, 0.4826], ["H", "2i", -0.0165, 0.3219, 0.6835], ["H", "2i", 0.0029, 0.2726, 0.859], ["H", "2i", 0.0708, 0.9609, 0.6283], ["H", "2i", 0.1625, 0.5362, 0.6541], ["H", "2i", 0.1977, 0.4511, 0.9447], ["H", "2i", 0.2586, 0.0706, 0.3181], ["H", "2i", 0.2766, 0.6037, 0.437], ["H", "2i", 0.3266, 0.6452, 0.8202], ["H", "2i", 0.3194, 0.2736, 0.6268], ["H", "2i", 0.3421, 0.1875, 0.9076], ["H", "2i", 0.3452, 0.3015, 0.4612], ["H", "2i", 0.3518, 0.8057, 0.2418], ["H", "2i", 0.4741, 0.0199, 0.8143], ["H", "2i", 0.5035, 0.4529, 0.7146], ["H", "2i", 0.5209, 0.4016, 0.879], ["Ni", "1a", 0, 0, 0], ["C", "2i", -0.0064, 0.7255, 0.8718], ["C", "2i", 0.151, 0.7767, 0.5265], ["C", "2i", 0.1496, 0.4317, 0.7029], ["C", "2i", 0.169, 0.3829, 0.8723], ["C", "2i", 0.1726, 0.5224, 0.8025], ["C", "2i", 0.1985, 0.9036, 0.6082], ["C", "2i", 0.3141, 0.7022, 0.5009], ["C", "2i", 0.3347, 0.3423, 0.6981], ["C", "2i", 0.3508, 0.2934, 0.8597], ["C", "2i", 0.425, 0.1144, 0.3617], ["C", "2i", 0.412, 0.9608, 0.6645], ["C", "2i", 0.4738, 0.2438, 0.4424], ["C", "2i", 0.4722, 0.0982, 0.7536], ["O", "2i", 0.0209, 0.407, 0.195], ["S", "2i", 0.2232, 0.1876, 0.1219], ["S", "2i", 0.215, 0.8339, 0.9607]], "relaxed_in": "r²SCAN+rVV10", "starting_structure": "a measured one from the Crystallography Open Database"}, "ground_state": {"method": "r²SCAN+rVV10", "program": "dft", "energy_above_hull_meV_per_atom": 169, "magnetic_order": "none"}, "notes_on_the_results": {"notes": ["Electrons, whose edge lies at a point near k = (0.3, 0.25, 0.2): 4.35 mₑ at 3° from a, 78 at 8° from the normal to the ac plane and 3200 normal to the ab plane, with a harmonic mean of 12.4. Their density-of-states mass, with all bands and valleys, is 11.8 mₑ. At the edge's own wavevector, the next band lies 0.29 eV higher. Among the states within 0.1 eV of the edge, that vertical distance falls to about 0.16 eV.", "The valence band comes within 0.02 eV of its top at a point near k = (0.3, 0.25, 0.2) too.", "Holes, whose edge lies at a point near k = (0.31, 0.27, −0.29): 32.2 mₑ at 8° from [110], 67 at 3° from [1−10] and 12000 normal to the ab plane, with a harmonic mean of 65. Their band comes within 0.02 eV of that edge at a point near k = (0.3, 0.25, 0.2), where the gap counts as direct. Their density-of-states mass, with all bands and valleys, is 15.4 mₑ. At the edge's own wavevector, the next band lies 0.19 eV lower. Among the states within 0.1 eV of the edge, that vertical distance falls to about 0.13 eV.", "The gap of these bands, 1.80 eV, is well under HSE06's with spin–orbit coupling, 3.30, so their edges may be other states than the real ones, or have other shapes.", "The remaining notes are on the crystal's structure and ground state.", "Its volume ends 8% smaller than in the measured structure from which it began. The calculation leaves out thermal and zero-point expansion.", "In our tests on crystals of molecules, so narrow a gap in r²SCAN+rVV10 was typically 40 to 50% narrower than HSE06's."], "on_the_method": {"known_error": "We have no test on crystals of molecules or on bands as narrow as its electrons' and holes', whose masses depend strongly on the functional, and whose real carriers often hop as small polarons."}}, "run_times": {"this_property": ["r²SCAN+rVV10 single point with band energies, 5 runs (67 atoms, 18 k-points): from 16 s (bands at 2 k-points) to 1.7 min (bands at 320 k-points) on 16 vCPUs, summing to 4.7 min.", "BoltzTraP2, band interpolation and Boltzmann transport (67 atoms, 5 bands, 295 irreducible k-points): 2 s on 4 vCPUs (AMD EPYC).", "Together these used 76 vCPU-minutes."]}}